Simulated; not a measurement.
{"material": "amorphous SiO₂/largely crystalline HfO₂ with an oxide layer of 50% Tc and 50% Y, at 3.6×10¹⁴ cations/cm²", "family": "thinner and thicker dipole layers between amorphous silica and largely crystalline hafnia", "design": {"dopant": "Tc", "codopant": "Y", "share": 50, "cations": 4}, "added_cations_1e14_per_cm2": {"Tc": 1.81, "Y": 1.81}, "method": "Learned potentials made this structure. NEP89 quenched the two films, and PET-MAD relaxed them, and then, with every mass set to 25 u, melted the middle of the stack at 5000 K, held it at 3200 K for 4.5 ps, cooled it to 1400 K in 9 ps and then to 100 K, and relaxed it. r²SCAN at 500 eV (PAW, Γ point, dipole correction) then relaxed it for up to 12 steps, towards 0.12 eV/Å. Atoms tagged 0 stayed where the potentials put them, and those tagged 2 moved as one body. The undoped stacks' and crystalline oxides' values were calculated beforehand in the DFT code, with the same PAW files. A threshold shift is the vacuum step of a blank, which is the same stack with a layer of HfO₂, less this stack's. In trials with Tc alone, at eight cations a cell, no chain of bonds joined the silica to the hafnia in 8 of 11 cells. The shift of such a cell is that of two separate faces with the oxide between them, and not of a bonded gate stack. The blank's layer has as many cations as this one. What HSE06 adds to the blank is taken from a blank with eight. No cell was tested for whether bonds still join the silica to the hafnia.", "check_against_measurements": "At this dose the method failed its check. With La, Al and Y, mean shifts from the blank were 0.165 V off, where predicting no shift gives 0.166, though the three came out in the measured order. From the stack with no layer, which wasn't the check's zero, they were 0.05 V off. The measured values were interpolated or scaled from other doses, and the other elements and quantities are unchecked at this one. No measured shift was compared for Tc. Measured with Y alone, in other stacks: −0.14 V for 0.1 nm of its oxide, and −0.22 V for 0.7 nm (Zheng et al., IEEE Transactions on Electron Devices, 2022).", "limits": "There is no silicon channel, gate metal or fixed charge, and the layer was put at the interface by hand. The potentials have no explicit long-range electrostatics. PET-MAD's energies favour large dipoles more than r²SCAN's do, so it probably exaggerates differences between layers. The slab's free faces can set its gap. The melt's height is fixed by an assumed volume for each oxide, which the added thickness mostly repeats.", "note": "This is one small glass. Its step scatters from glass to glass by 0.6 to 1.2 V, depending on the layer, so only the mean of many is a prediction. A state's shares are as the DFT code divides it among the atoms, and another division would give other shares.", "zero_of_the_shifts": "The blank only adds HfO₂ to HfO₂, which should shift nothing, yet its vacuum step lies 0.21 ± 0.05 V from that of the stack with no layer, for an unknown cause. So the zero of these shifts is unsure by about that much, and those from the blank were mostly more negative than the measured ones.", "threshold_shift_of_all_cells_V": {"mean": -0.266, "standard_error": 0.083, "cells": 114, "mean_from_the_stack_with_no_layer": -0.044}, "r2SCAN": {"vacuum_step_hafnia_less_silica_eV": -0.543, "slab_gap_eV": 1.808, "highest_filled_state_shares": {"Si": 0.0, "O": 0.95, "Hf": 0.05, "Y": 0.0, "Tc": 0.0}, "lowest_empty_state_shares": {"Si": 0.0, "O": 0.49, "Hf": 0.02, "Y": 0.01, "Tc": 0.48}, "threshold_shift_V": -0.777, "largest_force_left_eV_per_angstrom": 0.088, "dopants": {"Tc": {"effective_coordination_number": 4.02, "oxygen_bond_angstrom": 1.743, "share_of_its_oxygens_on_Si": 0.11, "share_of_its_oxygens_on_Hf": 0.44}, "Y": {"effective_coordination_number": 4.1, "oxygen_bond_angstrom": 2.2, "share_of_its_oxygens_on_Si": 0.67, "share_of_its_oxygens_on_Hf": 0.44}}, "Si_O_Si_bridges": 42, "oxygens_on_one_Si": 12, "O_O_bonds": 0}, "structure_from_the_learned_potentials": {"cell_angstrom": [10.5, 10.5, 28.0], "elements": "Si Si O O O O Si Si O Si Si Si O O Si O O O O O Si Si Si O Si Si O O Si Si O Si O O O O O Si Si O O O O O O O O O O O Si O Si O O O Si O O O Si O O O O O O O O Si Si O O O O O Hf Hf Hf O O O Hf O O O O O Hf O Hf O Hf O O O O Hf O O Hf O Hf Hf Hf O O Hf Hf O Hf O O O O O Hf O O O O O Hf Hf Hf O Hf O Hf O O O O O O Hf O O O O O Hf O Hf O O Y Tc O O O Y O O O O O Tc", "tags": "11101110100010000010101010011111000100001110011001001010010111100110010111211111121212222121212112221222111211222212111221212112221111222222112111111111111111", "positions_angstrom": [[9.753, 1.54, 13.448], [8.276, 0.976, 9.06], [1.731, 5.709, 9.371], [2.651, 1.291, 7.049], [3.783, 8.761, 12.895], [8.821, 8.342, 13.918], [3.832, 7.485, 11.918], [8.625, 1.405, 5.94], [10.278, 8.869, 11.496], [2.862, 2.906, 6.98], [1.826, 6.92, 8.332], [10.411, 3.842, 5.89], [4.176, 5.339, 9.988], [6.499, 3.457, 7.213], [7.624, 4.631, 7.257], [4.256, 3.054, 6.058], [7.015, 5.874, 6.433], [8.949, 10.359, 5.517], [6.522, 9.506, 13.412], [7.37, 8.236, 5.391], [0.168, 10.329, 10.984], [3.783, 0.12, 7.086], [2.802, 4.552, 9.712], [3.461, 9.398, 6.055], [7.943, 9.676, 14.294], [7.291, 8.768, 8.598], [8.755, 1.414, 7.583], [2.77, 6.27, 12.325], [8.423, 4.404, 12.998], [7.652, 3.98, 10.11], [9.195, 2.985, 12.972], [5.128, 5.144, 11.277], [2.096, 7.242, 5.186], [6.136, 8.044, 7.707], [7.091, 1.838, 5.453], [3.589, 3.359, 17.624], [9.135, 4.276, 6.802], [0.604, 6.722, 5.674], [6.324, 7.329, 6.244], [3.176, 3.6, 8.438], [4.44, 4.328, 12.484], [7.882, 7.376, 16.108], [7.925, 2.405, 9.813], [7.843, 4.937, 8.821], [9.776, 2.42, 5.308], [7.632, 8.06, 10.016], [1.508, 8.423, 8.864], [1.421, 3.504, 6.473], [3.222, 7.095, 7.509], [8.424, 4.78, 11.359], [3.409, 7.758, 6.031], [8.639, 8.682, 7.638], [6.435, 3.623, 15.309], [4.869, 7.239, 5.522], [3.443, 8.135, 10.466], [10.0, 7.893, 5.408], [8.78, 8.806, 5.99], [1.783, 10.325, 10.534], [7.026, 10.352, 8.845], [4.922, 3.132, 15.082], [2.843, 4.616, 12.556], [6.189, 4.089, 10.726], [0.339, 0.841, 12.358], [5.224, 0.85, 6.862], [3.758, 9.966, 8.548], [9.228, 5.736, 13.46], [2.267, 3.932, 11.14], [0.204, 5.249, 5.053], [0.657, 6.54, 7.291], [2.687, 9.273, 9.598], [5.748, 2.313, 6.341], [9.56, 0.411, 9.941], [5.338, 10.02, 10.829], [6.029, 2.438, 19.223], [7.972, 2.446, 22.942], [1.104, 6.79, 14.46], [7.479, 5.988, 17.507], [5.151, 4.176, 18.698], [4.358, 7.59, 18.838], [2.777, 1.069, 15.157], [1.115, 9.373, 19.365], [2.722, 5.951, 22.935], [0.062, 7.778, 18.724], [10.414, 2.449, 22.884], [3.822, 6.79, 14.869], [7.974, 5.945, 22.937], [2.716, 9.45, 22.939], [10.368, 7.702, 20.928], [9.119, 7.698, 22.514], [2.217, 8.996, 15.265], [6.532, 9.446, 21.414], [9.367, 1.991, 17.922], [9.12, 0.695, 22.516], [9.071, 5.061, 16.412], [7.645, 4.192, 21.125], [0.273, 7.486, 16.722], [8.618, 7.264, 18.581], [3.866, 0.697, 22.515], [5.118, 0.696, 20.93], [7.647, 0.694, 21.128], [9.585, 6.763, 15.25], [5.119, 7.695, 20.928], [3.866, 7.699, 22.512], [3.868, 4.198, 22.516], [0.158, 0.742, 18.789], [4.726, 0.586, 16.957], [2.3, 5.634, 16.638], [1.282, 5.951, 21.408], [7.706, 8.962, 17.554], [1.016, 5.99, 19.195], [6.532, 5.945, 21.413], [7.646, 7.697, 21.126], [5.118, 4.196, 20.931], [10.37, 0.697, 20.929], [1.547, 0.655, 17.448], [10.415, 5.95, 22.882], [1.875, 4.273, 18.418], [1.261, 2.562, 19.325], [3.0, 7.967, 17.295], [2.396, 7.701, 21.12], [2.397, 0.7, 21.123], [3.864, 9.596, 18.895], [6.531, 2.443, 21.415], [2.976, 2.959, 15.571], [1.28, 9.45, 21.409], [6.207, 4.541, 16.756], [5.264, 0.578, 18.817], [10.41, 9.45, 22.884], [1.283, 2.449, 21.411], [2.721, 2.45, 22.94], [6.484, 5.603, 19.243], [3.707, 5.64, 18.927], [5.96, 7.595, 17.704], [1.109, 3.522, 16.685], [5.157, 9.446, 22.882], [9.119, 4.194, 22.512], [5.163, 2.446, 22.888], [5.165, 5.95, 22.888], [7.968, 9.446, 22.947], [2.397, 4.199, 21.125], [6.664, 9.752, 19.132], [9.597, 2.96, 16.31], [10.369, 4.195, 20.926], [2.999, 10.084, 16.87], [2.299, 3.969, 13.921], [7.655, 9.973, 15.831], [8.705, 7.487, 11.745], [5.565, 0.171, 12.344], [6.619, 1.445, 12.128], [9.428, 9.666, 18.186], [8.597, 0.433, 13.522], [2.313, 10.26, 13.497], [4.11, 0.956, 12.855], [5.328, 6.705, 11.795], [7.676, 2.675, 15.686], [7.049, 4.37, 13.901], [10.429, 1.772, 14.873], [2.376, 7.059, 15.659]]}, "structure_after_r2SCAN": {"cell_angstrom": [10.5, 10.5, 28.0], "elements": "Si Si O O O O Si Si O Si Si Si O O Si O O O O O Si Si Si O Si Si O O Si Si O Si O O O O O Si Si O O O O O O O O O O O Si O Si O O O Si O O O Si O O O O O O O O Si Si O O O O O Hf Hf Hf O O O Hf O O O O O Hf O Hf O Hf O O O O Hf O O Hf O Hf Hf Hf O O Hf Hf O Hf O O O O O Hf O O O O O Hf Hf Hf O Hf O Hf O O O O O O Hf O O O O O Hf O Hf O O Y Tc O O O Y O O O O O Tc", "tags": "11101110100010000010101010011111000100001110011001001010010111100110010111211111121212222121212112221222111211222212111221212112221111222222112111111111111111", "positions_angstrom": [[9.743, 1.452, 13.326], [8.277, 0.961, 9.052], [1.754, 5.716, 9.374], [2.651, 1.291, 7.049], [3.816, 8.786, 12.786], [8.758, 8.257, 13.692], [3.845, 7.474, 11.858], [8.625, 1.405, 5.94], [10.39, 8.812, 11.388], [2.862, 2.906, 6.98], [1.826, 6.92, 8.332], [10.411, 3.842, 5.89], [4.223, 5.305, 9.945], [6.499, 3.457, 7.213], [7.624, 4.631, 7.257], [4.256, 3.054, 6.058], [7.015, 5.874, 6.433], [8.949, 10.359, 5.517], [6.398, 9.525, 13.46], [7.37, 8.236, 5.391], [0.198, 10.295, 10.896], [3.783, 0.12, 7.086], [2.826, 4.553, 9.704], [3.461, 9.398, 6.055], [7.932, 9.608, 14.129], [7.291, 8.768, 8.598], [8.755, 1.414, 7.583], [2.783, 6.26, 12.243], [8.513, 4.353, 12.903], [7.679, 3.958, 10.091], [9.21, 2.9, 12.848], [5.159, 5.148, 11.252], [2.096, 7.242, 5.186], [6.136, 8.044, 7.707], [7.091, 1.838, 5.453], [3.7, 3.327, 17.463], [9.135, 4.276, 6.802], [0.604, 6.722, 5.674], [6.324, 7.329, 6.244], [3.176, 3.6, 8.438], [4.459, 4.34, 12.452], [7.997, 7.352, 15.943], [7.936, 2.388, 9.794], [7.843, 4.937, 8.821], [9.776, 2.42, 5.308], [7.67, 8.043, 9.992], [1.49, 8.433, 8.815], [1.421, 3.504, 6.473], [3.222, 7.095, 7.509], [8.529, 4.746, 11.273], [3.409, 7.758, 6.031], [8.639, 8.682, 7.638], [6.521, 3.585, 15.152], [4.869, 7.239, 5.522], [3.405, 8.082, 10.4], [10.0, 7.893, 5.408], [8.78, 8.806, 5.99], [1.809, 10.341, 10.456], [7.026, 10.352, 8.845], [5.015, 3.086, 14.915], [2.863, 4.613, 12.513], [6.246, 4.094, 10.756], [0.351, 0.799, 12.248], [5.224, 0.85, 6.862], [3.758, 9.966, 8.548], [9.393, 5.631, 13.353], [2.288, 3.915, 11.109], [0.204, 5.249, 5.053], [0.657, 6.54, 7.291], [2.684, 9.256, 9.561], [5.748, 2.313, 6.341], [9.57, 0.374, 9.883], [5.405, 9.765, 10.755], [6.165, 2.415, 19.017], [8.121, 2.422, 22.733], [1.171, 6.796, 14.272], [7.578, 5.966, 17.324], [5.273, 4.15, 18.525], [4.467, 7.56, 18.664], [2.901, 1.026, 14.976], [1.278, 9.348, 19.144], [2.872, 5.926, 22.727], [0.19, 7.76, 18.546], [10.563, 2.424, 22.676], [3.879, 6.801, 14.694], [8.123, 5.92, 22.728], [2.865, 9.425, 22.731], [10.517, 7.677, 20.719], [9.268, 7.673, 22.306], [2.276, 8.977, 15.128], [6.681, 9.421, 21.206], [9.478, 1.959, 17.75], [9.269, 0.67, 22.308], [9.179, 5.026, 16.242], [7.794, 4.168, 20.916], [0.388, 7.452, 16.539], [8.748, 7.226, 18.387], [4.015, 0.673, 22.306], [5.267, 0.672, 20.721], [7.796, 0.669, 20.92], [9.683, 6.711, 15.105], [5.268, 7.671, 20.719], [4.015, 7.674, 22.303], [4.018, 4.174, 22.308], [0.304, 0.72, 18.593], [4.853, 0.547, 16.753], [2.377, 5.596, 16.46], [1.432, 5.926, 21.2], [7.852, 8.926, 17.394], [1.153, 5.976, 19.0], [6.681, 5.92, 21.205], [7.795, 7.673, 20.918], [5.267, 4.172, 20.723], [10.519, 0.673, 20.72], [1.696, 0.66, 17.247], [10.564, 5.925, 22.673], [1.99, 4.258, 18.242], [1.397, 2.527, 19.128], [3.106, 7.924, 17.135], [2.545, 7.677, 20.912], [2.546, 0.676, 20.914], [4.014, 9.576, 18.711], [6.68, 2.419, 21.206], [3.083, 2.901, 15.454], [1.429, 9.426, 21.201], [6.309, 4.504, 16.58], [5.407, 0.559, 18.612], [10.559, 9.426, 22.675], [1.432, 2.425, 21.203], [2.87, 2.425, 22.732], [6.619, 5.566, 19.054], [3.836, 5.614, 18.75], [6.072, 7.556, 17.538], [1.202, 3.483, 16.52], [5.306, 9.421, 22.674], [9.268, 4.17, 22.303], [5.312, 2.421, 22.68], [5.314, 5.925, 22.679], [8.117, 9.422, 22.739], [2.546, 4.175, 20.916], [6.807, 9.74, 18.936], [9.7, 2.918, 16.146], [10.518, 4.171, 20.718], [3.126, 10.038, 16.717], [2.322, 3.947, 13.86], [7.821, 9.939, 15.681], [8.865, 7.375, 11.601], [5.497, 0.058, 12.218], [6.594, 1.294, 11.974], [9.573, 9.633, 18.015], [8.594, 0.34, 13.312], [2.288, 10.27, 13.379], [4.02, 0.919, 12.522], [5.335, 6.712, 11.738], [7.777, 2.641, 15.494], [7.122, 4.38, 13.767], [10.457, 1.641, 14.736], [2.434, 7.044, 15.5]]}, "run_times": ["melt and quench of 2 cells with the learned potential PET-MAD, 64 runs (158 atoms): 2,080 to 5,128 s each on 4 vCPUs (AMD EPYC, Intel Xeon).", "r²SCAN relaxation, 128 runs (158 atoms): 125 to 677 s each on 16 vCPUs (AMD EPYC, Intel Xeon).", "HSE06 single point, 3 runs (158 atoms): 720 to 1,061 s each on 16 vCPUs (AMD EPYC)."]}